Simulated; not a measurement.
{"series": "CH3* → CH2* + H* on IrSi(011)", "what_changes": "the layer that covers the face", "about": "These values are gathered from the members' own records, and the series may have further members that aren't given here. A pair of members is compared in the methods that have both. The methods disagree on it if two put it in opposite orders, each by more than any stated margin, and it's otherwise too close to tell if one is within that margin. Signs are counted likewise. A percentage is null where the mean size is within the margin. Agreement between methods doesn't show that they're right.", "quantities": [{"quantity": "the top above the reactants, in eV", "methods_and_checks": ["Plane-wave PAW DFT. rev-vdW-DF2 made the structures and vibrations, from starts that learned potentials proposed, and r²SCAN+rVV10, optB88-vdW and RPBE are single points on those structures. optB88-vdW is close kin to rev-vdW-DF2, so their agreement shows little. RPBE has no dispersion, so it binds large fragments too weakly, to the slab and to each other. A star marks what is adsorbed. Energies are electronic, with no zero-point energy unless they say so. PET-MAD ran with D3 dispersion. A covered cell keeps its whole layer, and no barrier to getting through that is counted. Against 15 barriers of small molecules on Ru, Rh, Ir and NiAl, derived from measurements (three are those of functionals that match molecular beams, one of them RPBE), the mean absolute error was 0.41 eV (46% of the mean size) in rev-vdW-DF2, 0.50 (55%) in r²SCAN+rVV10, 0.35 (39%) in optB88-vdW and 0.16 (18%) in RPBE. On average rev-vdW-DF2 put the 7 from the gas 0.56 eV (77%) too low, the 5 splittings on the surface 0.29 eV (31%) too low and the 3 recombinations 0.28 eV (22%) too high. In rev-vdW-DF2, 29 differences between them of over 0.2 eV (0.87 on average) were 58% off, and 86% had the right sign. So rev-vdW-DF2 missed our pass mark (0.2 eV and 25%, with differences under 50% off and 85% right in sign). RPBE met it. Trends between faces are barely tested. No measured case had a halogen, a precursor or a large ligand, or was on Mo or a silicide. That check is of clean faces. Among spectators only two values were checked, water's binding among O on Ru and CO's barrier to burning among O on Rh (with 0.44 of a layer, against the measured 0.5), and the mean absolute error was 0.18 eV (20% of the mean size) in rev-vdW-DF2, 0.33 (37%) in r²SCAN+rVV10, 0.18 (21%) in optB88-vdW and 0.27 (30%) in RPBE. These are too few for a pass."], "members": [{"member": "none", "rev-vdW-DF2": 1.09, "r²SCAN+rVV10": 1.09, "optB88-vdW": 1.16, "RPBE": 1.27}, {"member": "CH3*, 14 in the cell, or 8.9 a nm²", "note": "Its own record lists doubts. ", "rev-vdW-DF2": 0.45, "r²SCAN+rVV10": 0.44, "optB88-vdW": 0.56, "RPBE": 0.44}], "agreement": {"margin": 0.05, "all methods but RPBE": {"on_each_member's_sign": {"agree": 2, "disagree": 0}, "on_each_pair's_order": {"agree": 1, "disagree": 0}}, "all methods": {"on_each_member's_sign": {"agree": 2, "disagree": 0}, "on_each_pair's_order": {"agree": 1, "disagree": 0}}, "r²SCAN+rVV10 against rev-vdW-DF2": {"on_each_member's_sign": {"agree": 2, "disagree": 0}, "on_each_pair's_order": {"agree": 1, "disagree": 0}, "mean_difference": -0.005, "mean_absolute_difference_as_percent_of_the_mean_size": 0.6, "mean_absolute_difference_in_changes_between_members_as_percent_of_their_mean_size": 1.6}, "optB88-vdW against rev-vdW-DF2": {"on_each_member's_sign": {"agree": 2, "disagree": 0}, "on_each_pair's_order": {"agree": 1, "disagree": 0}, "mean_difference": 0.09, "mean_absolute_difference_as_percent_of_the_mean_size": 11.7, "mean_absolute_difference_in_changes_between_members_as_percent_of_their_mean_size": 6.3}, "RPBE against rev-vdW-DF2": {"on_each_member's_sign": {"agree": 2, "disagree": 0}, "on_each_pair's_order": {"agree": 1, "disagree": 0}, "mean_difference": 0.085, "mean_absolute_difference_as_percent_of_the_mean_size": 12.3, "mean_absolute_difference_in_changes_between_members_as_percent_of_their_mean_size": 29.7}}}]}